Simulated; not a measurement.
{"material": "Pd3In", "structure_type": "space group Pm-3m", "space_group": "Pm-3m (221)", "method": "Plane-wave PAW DFT, on a perfect, fully ordered crystal. r²SCAN, PBEsol and RPBE each relaxed it at 0 K within its space group, and searched its primitive cell for a lower electronic or magnetic state. Each keeps its own lattice. The main method is r²SCAN, whose lattice and moments any further method takes, with no such search. Spin–orbit coupling is left out unless it's named. Each film or square line is a flawless single crystal at 295 K, with the bulk's bands, and with walls that are assumed to scatter every electron diffusely. Grain boundaries, liners, surface states and confinement are left out, so the narrowest widths only show that model's limit. It's solved in the relaxation-time approximation, in which each state takes the transport time of the nearest patch of the Fermi surface in the bulk's full Boltzmann solution for scattering by phonons. A mean is over 192 evenly spread orientations, as for long grains in series.", "lab_check": "This model passed its lab check on elemental metals' films. With diffuse faces the main method differed from 16 measured rises in resistivity of thin single-crystal films, of 6 elemental metals and nearly all from one laboratory, by 39% on average (12 too low), where our limit for passing is 50%, and gave about half of the one magnet's. It differed from 12 less certain values by a factor of 1.5 on average. An earlier study of this model missed a stricter limit on more films. Lines are unchecked. No compound has a firm check.", "conventional_cell_by_method": {"r²SCAN": {"a_A": 3.9995}, "PBEsol": {"a_A": 3.9699}, "RPBE": {"a_A": 4.0771}}, "primitive_cell_in_r²SCAN": {"vectors_A": [[3.9995, 0.0, 0.0], [0.0, 3.9995, 0.0], [0.0, 0.0, 3.9995]], "fractional_sites": [["Pd", 0.0, 0.5, 0.5], ["Pd", 0.5, 0.0, 0.5], ["Pd", 0.5, 0.5, 0.0], ["In", 0.0, 0.0, 0.0]]}, "largest_difference_from_a_fuller_solution_on_the_Cartesian_axes_at_5_to_20_nm_percent": {"r²SCAN": 0.5, "PBEsol": 0.4, "RPBE": 0.5, "r²SCAN with spin–orbit coupling": 0.4}, "widths_nm": [2, 3, 4, 5, 7, 10, 15, 20, 30, 50], "mean_resistivity_uohm_cm": {"r²SCAN": {"bulk": 9.91, "film": [33.1, 26.3, 22.7, 20.4, 17.7, 15.5, 13.6, 12.7, 11.7, 11.0], "line": [61.1, 44.8, 36.4, 31.3, 25.4, 20.9, 17.2, 15.4, 13.5, 12.0]}, "PBEsol": {"bulk": 10.4, "film": [32.9, 26.3, 22.7, 20.5, 17.8, 15.7, 13.9, 13.0, 12.1, 11.4], "line": [59.6, 43.8, 35.8, 30.9, 25.2, 20.8, 17.3, 15.6, 13.8, 12.4]}, "RPBE": {"bulk": 12.2, "film": [37.0, 29.7, 25.8, 23.3, 20.3, 18.0, 16.0, 15.0, 14.0, 13.2], "line": [66.0, 48.8, 40.0, 34.6, 28.4, 23.6, 19.8, 17.8, 15.8, 14.3]}, "r²SCAN with spin–orbit coupling": {"bulk": 10.7, "film": [34.6, 27.6, 23.8, 21.5, 18.6, 16.4, 14.5, 13.5, 12.5, 11.8], "line": [63.2, 46.4, 37.8, 32.6, 26.5, 21.8, 18.1, 16.2, 14.3, 12.8]}}, "least_and_most_of_the_orientations_tried_in_r²SCAN_uohm_cm": {"film": {"5 nm": [18.8, 22.8], "10 nm": [14.8, 16.3], "20 nm": [12.5, 13.0]}, "line": {"5 nm": [28.6, 33.7], "10 nm": [19.9, 21.7], "20 nm": [15.0, 15.7]}}, "by_top_face_in_r²SCAN_uohm_cm": {"(001), with the current along [100]": {"film": {"5 nm": 21.9, "10 nm": 16.1, "20 nm": 12.9}, "line": {"5 nm": 32.2, "10 nm": 21.4, "20 nm": 15.7}}, "(001), with the current at right angles to [100]": {"film": {"5 nm": 21.9, "10 nm": 16.1, "20 nm": 12.9}, "line": {"5 nm": 32.2, "10 nm": 21.4, "20 nm": 15.7}}, "(110), with the current along [001]": {"film": {"5 nm": 20.2, "10 nm": 15.5, "20 nm": 12.7}, "line": {"5 nm": 32.1, "10 nm": 21.3, "20 nm": 15.5}}, "(110), with the current at right angles to [001]": {"film": {"5 nm": 22.8, "10 nm": 16.3, "20 nm": 13.0}, "line": {"5 nm": 32.7, "10 nm": 21.4, "20 nm": 15.6}}, "(111), with the current along [10-1]": {"film": {"5 nm": 20.1, "10 nm": 15.3, "20 nm": 12.7}, "line": {"5 nm": 32.4, "10 nm": 21.1, "20 nm": 15.4}}, "(111), with the current at right angles to [10-1]": {"film": {"5 nm": 20.1, "10 nm": 15.3, "20 nm": 12.7}, "line": {"5 nm": 30.0, "10 nm": 20.4, "20 nm": 15.3}}}, "mean_resistivity_of_a_10_nm_line": {"range_across_methods_as_percent_of_their_mean": 13.0, "over_copper's_in_the_same_functional": {"r²SCAN": 2.57, "PBEsol": 2.6, "RPBE": 2.72, "r²SCAN with spin–orbit coupling": 2.69}}, "mean_resistivity_of_a_5_nm_line": {"range_across_methods_as_percent_of_their_mean": 11.0, "over_copper's_in_the_same_functional": {"r²SCAN": 2.16, "PBEsol": 2.15, "RPBE": 2.24, "r²SCAN with spin–orbit coupling": 2.25}}, "run_times": ["r²SCAN relaxation of the crystal, with a search for lower electronic states, in the DFT code (4 atoms): 44 s on 32 vCPUs (Intel Xeon).", "PBEsol relaxation of the crystal, with a search for lower electronic states, in the DFT code (4 atoms): 45 s on 32 vCPUs (AMD EPYC).", "RPBE relaxation of the crystal, with a search for lower electronic states, in the DFT code (4 atoms): 21 s on 32 vCPUs (Intel Xeon).", "r²SCAN phonons and phonon-limited resistivity, in the DFT code (4 atoms): 618 s on 32 vCPUs (Intel Xeon).", "PBEsol phonons and phonon-limited resistivity, in the DFT code (4 atoms): 313 s on 32 vCPUs (Intel Xeon).", "RPBE phonons and phonon-limited resistivity, in the DFT code (4 atoms): 377 s on 32 vCPUs (Intel Xeon).", "r²SCAN with spin–orbit coupling phonons and phonon-limited resistivity, in the DFT code (4 atoms): 1,138 s on 32 vCPUs (AMD EPYC)."]}